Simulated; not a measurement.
{"formula": "La6RhIr2Pd", "space_group": "R3", "property": "relaxed structure and formation energy", "method": {"name": "r²SCAN", "program": "our DFT code", "known_error": "On alloys and other crystals with few anions or none in our tests, it missed measured formation enthalpies by 0.05 eV per atom and volumes by 1.5% on average. Its competing phases and elements may have used any of our builds. Put on one zero, their energies agreed within 0.13 meV per atom in nine of ten, but about one magnetic run in fifty ended in another state."}, "notes": ["A learned potential took the relaxation's first steps, and DFT finished it. No distortion of lower symmetry was looked for, except any that an order of spins or orbitals brings, so the crystal may be unstable against one.", "The values with spin–orbit coupling rest on a further run, with no atom moved. All the others leave it out. In our tests on six compounds, our DFT code and VASP differed by 0.01 eV per atom on average in the coupling's effect on the formation energy.", "The hull is built from a list of measured and predicted phases of these elements, in the same method. Most of those were relaxed by a learned potential and then loosely by DFT, which in a few left the potential's cell as it was.", "In our tests the cohesive energies of 22 transition metals missed by 0.4 eV per atom on average, and a compound carries its elements' errors in proportion.", "The states at the Fermi level are averaged over about 0.1 eV.", "A label such as La1 counts that element's sites, in the structure's order.", "Our list of phases has no other structure of this formula, so none was compared."], "structure": {"cell": {"a": 7.241, "c": 20.041}, "sites": [["La", "9b", 0.0007, 0.6552, 0], ["La", "9b", 0.0085, 0.3378, 0.5031], ["Rh", "3a", 0, 0, 0.5862], ["Ir", "3a", 0, 0, 0.2483], ["Ir", "3a", 0, 0, 0.7513], ["Pd", "3a", 0, 0, 0.0866]], "relaxed_in": "r²SCAN", "before_relaxation": {"source": "a calculated one from the Alexandria database", "space_group": "R3", "cell": {"a": 7.256, "c": 20.077}, "sites": [["La", "9b", 0.0024, 0.6574, 0], ["La", "9b", 0.0099, 0.3377, 0.503], ["Rh", "3a", 0, 0, 0.5863], ["Ir", "3a", 0, 0, 0.248], ["Ir", "3a", 0, 0, 0.7508], ["Pd", "3a", 0, 0, 0.0869]]}}, "values": {"formation_energy_eV_per_atom": -0.703, "energy_above_hull_meV_per_atom": 42, "cohesive_energy_eV_per_atom": 5.44, "band_gap_eV": 0.0, "states_at_fermi_level_per_eV_per_atom": 0.66, "unenhanced_sommerfeld_coefficient_mJ_per_K2_per_mol_of_atoms": 1.56, "density_g_per_cm3": 7.81, "volume_Å3_per_atom": 30.33, "magnetic_order": "none", "formation_energy_with_spin_orbit_eV_per_atom": -0.683, "band_gap_with_spin_orbit_eV": 0.0, "states_at_fermi_level_with_spin_orbit_per_eV_per_atom": 0.67, "dimensions_of_bonding": 3, "is_polar": true, "nearest_neighbours_Å": {"La–Rh": 2.87, "La–Ir": 2.92, "La–Pd": 2.97}, "neighbours": {"La1": "1 Rh at 2.87 Å, 2 Ir at 2.92 Å and 1 Pd at 3.04 Å", "La2": "2 Ir at 2.92 Å, 1 Rh at 2.93 Å and 1 Pd at 2.97 Å", "Rh": "6 La (3 at 2.87 and 3 at 2.93 Å)", "Ir1": "6 La at 2.92 Å and 1 Pd at 3.24 Å", "Ir2": "6 La at 2.92 Å", "Pd": "6 La (3 at 2.97 and 3 at 3.04 Å) and 1 Ir at 3.24 Å"}, "shortest_distances_of_other_pairs_Å": {"Rh–Ir": 3.31}, "lowest_mixture_of_other_formulas": [{"formula": "La2Ir", "space_group": "Pnma", "share_of_atoms": 0.6, "formation_energy_eV_per_atom": -0.685, "structure_is_from": "Alexandria"}, {"formula": "La2RhPd", "space_group": "C2/m", "share_of_atoms": 0.4, "formation_energy_eV_per_atom": -0.835, "structure_is_by_analogy": true}], "energy_above_that_mixture_meV_per_atom": 42}, "notes_on_the_results": {"notes": ["The formation energy is relative to double hcp La, fcc Rh, fcc Ir and fcc Pd (ferromagnetic in r²SCAN, unlike the real metal; the moments lower that metal by about 10 meV per Pd atom).", "No lower state came from starting with parallel spins."]}, "run_times": {"relaxation_and_ground_state": ["The learned potential PET-MAD, first guess at the structure, which DFT may not use (10 atoms): 17 s on 4 vCPUs (AMD EPYC).", "Our DFT code, r²SCAN single point, 4 runs (10 atoms): from 14 s (5×5×5 k-mesh, light settings) to 66 s (50 k-points, spin-polarised) on 4 vCPUs (AMD EPYC), summing to 2.4 min.", "Our DFT code, r²SCAN single point (10 atoms, 7×7×7 k-mesh): 14 s on 16 vCPUs (AMD EPYC).", "Our DFT code, r²SCAN relaxation (10 atoms, 162 k-points, 5 steps): 19 s on 16 vCPUs (AMD EPYC).", "Our DFT code, r²SCAN single point with band energies (10 atoms, 196 k-points, bands at 145 k-points): 29 s on 16 vCPUs (AMD EPYC).", "Our DFT code, r²SCAN single point with density of states (10 atoms, 4×4×4 k-mesh, 8×8×8 k-mesh for the density of states): 18 s on 16 vCPUs (AMD EPYC).", "Our DFT code, r²SCAN+SOC single point with density of states (10 atoms, 4×4×4 k-mesh, 8×8×8 k-mesh for the density of states): 54 s on 16 vCPUs (AMD EPYC).", "Together these used 46 vCPU-minutes."]}}